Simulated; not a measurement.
{"formula": "LiNd2HO3", "space_group": "Immm", "property": "phonon spectrum", "method": {"name": "harmonic phonons by finite displacements in r²SCAN", "program": "Our DFT code for the forces and phonopy 4.13 for the interpolation, with our own scripts for the force constants and sums", "known_error": "In our tests of r²SCAN on insulators without moments, the highest optical frequency at Γ, without any longitudinal shift, was typically 1.3% from the measured one (91 crystals) and the entropy at 298 K 1.2% (62), with nine in ten within about 6 and 4%, but one soft polar mode was 30% too low."}, "notes": ["The force constants are from frozen waves at 11 distinct wavevectors, on a superlattice that is at least 10 Å across.", "The LO–TO splitting is from Born charges and ε∞ found by perturbation theory in our DFT code with r²SCAN.", "The optical frequencies at Γ are without the shift of the longitudinal modes.", "The sums over the modes are given whether or not the crystal survives to each temperature, and leave out anharmonicity and thermal expansion.", "The sums also lack the part of the 4f electrons that are held in the core.", "An instability between the calculated wavevectors could be missed, as could a weak one to a uniform strain.", "The Debye temperature is that of a Debye spectrum with the same mean frequency, and can lie far from the usual one, which rests on the sound waves.", "The dispersion's lines are in the reciprocal axes of the conventional cell, and run from Γ up to the wave that doubles the primitive cell. A point with * is interpolated, which is least sure for the lowest branches, and can make a real mode imaginary. At ζ = 0 the longitudinal modes have their shift for that direction.", "Wavevectors q are in the reciprocal axes of the conventional cell.", "Our tests of these vibrations against measurement had no crystal with a partly filled 4f shell in the core.", "The remaining notes are on the crystal's structure and ground state.", "Nd is calculated as trivalent, with its 4f electrons held in the core, so their moment and levels are left out. Its PAW file is pslibrary's, regenerated with an added f projector that was set by agreement with VASP.", "The gap in r²SCAN is usually too narrow, but the 4f levels that are left out, above all Pr's and Tb's, can really lie inside a wide gap, and make the real one narrower still."], "structure": {"cell": {"a": 3.488, "b": 3.685, "c": 12.669}, "sites": [["Li", "2a", 0, 0, 0], ["Nd", "4i", 0, 0, 0.3642], ["O", "2d", 0.5, 0, 0.5], ["O", "4i", 0, 0, 0.176], ["H", "2b", 0, 0.5, 0.5]], "relaxed_in": "r²SCAN", "starting_structure": "a calculated one from the Materials Project"}, "values": {"has_imaginary_modes": false, "highest_frequency_cm-1": 1468, "optical_frequencies_at_gamma_cm-1": [101, 109, 185, 207, 216, 233, 267, 296, 304, 330, 347, 429, 438, 494, 734, 841, 1009, 1454], "highest_longitudinal_frequency_at_gamma_cm-1": 1468, "frequencies_at_zone_boundary_cm-1": {"q = (0, 0, 1)": [71, 79, 81, 90, 153, 163, 193, 232, 241, 244, 254, 351, 358, 415, 433, 494, 549, 734, 926, 1009, 1454], "q = (1/2, 0, 1/2)": [83, 87, 121, 122, 171, 200, 252, 276, 292, 310, 315, 347, 408, 411, 434, 484, 610, 739, 788, 1021, 1467], "q = (0, 1/2, 1/2)": [85, 96, 98, 121, 182, 182, 244, 253, 271, 278, 337, 372, 399, 435, 478, 510, 569, 672, 748, 1083, 1460], "q = (1/2, 1/2, 0)": [124, 128, 130, 151, 152, 172, 192, 235, 241, 277, 325, 350, 396, 399, 429, 517, 574, 681, 740, 1045, 1453]}, "dispersion_cm-1": {"(ζ, 0, 0)": {"ζ = 0": [0, 0, 0, 101, 109, 207, 216, 233, 267, 281, 296, 304, 330, 423, 429, 438, 593, 734, 841, 1009, 1468], "ζ = 1/4*": [64, 72, 94, 124, 146, 204, 215, 226, 273, 299, 317, 324, 367, 416, 444, 457, 597, 737, 812, 1015, 1468], "ζ = 1/2": [83, 87, 107, 145, 159, 213, 232, 276, 311, 315, 325, 338, 379, 408, 464, 474, 610, 739, 788, 1021, 1467], "ζ = 3/4*": [79, 91, 94, 130, 156, 173, 203, 256, 274, 275, 309, 360, 383, 388, 453, 473, 583, 737, 845, 1014, 1463], "ζ = 1": [71, 79, 81, 90, 153, 163, 193, 232, 241, 244, 254, 351, 358, 415, 433, 494, 549, 734, 926, 1009, 1454]}, "(0, ζ, 0)": {"ζ = 0": [0, 0, 0, 101, 109, 185, 216, 233, 267, 296, 304, 327, 347, 410, 429, 438, 494, 769, 841, 1073, 1454], "ζ = 1/4*": [59, 78, 105, 105, 129, 213, 223, 236, 265, 280, 334, 359, 371, 436, 458, 462, 488, 737, 799, 1080, 1457], "ζ = 1/2": [84, 85, 99, 146, 160, 199, 215, 269, 280, 281, 338, 359, 399, 440, 478, 510, 569, 672, 748, 1083, 1460], "ζ = 3/4*": [61, 82, 94, 127, 171, 172, 195, 232, 260, 261, 301, 379, 404, 417, 480, 488, 501, 732, 827, 1053, 1457], "ζ = 1": [71, 79, 81, 90, 153, 163, 193, 232, 241, 244, 254, 351, 358, 415, 433, 494, 549, 734, 926, 1009, 1454]}, "(0, 0, ζ)": {"ζ = 0": [0, 0, 0, 101, 109, 185, 207, 233, 248, 267, 304, 330, 347, 415, 438, 494, 546, 734, 926, 1009, 1454], "ζ = 1/4*": [22, 25, 42, 100, 108, 186, 209, 227, 247, 263, 296, 335, 349, 415, 437, 494, 547, 734, 926, 1009, 1454], "ζ = 1/2": [43, 47, 84, 96, 103, 189, 212, 215, 245, 255, 280, 343, 353, 415, 436, 494, 548, 734, 926, 1009, 1454], "ζ = 3/4*": [61, 66, 90, 96, 122, 188, 192, 224, 242, 247, 263, 349, 357, 415, 434, 494, 548, 734, 926, 1009, 1454], "ζ = 1": [71, 79, 81, 90, 153, 163, 193, 232, 241, 244, 254, 351, 358, 415, 433, 494, 549, 734, 926, 1009, 1454]}}, "density_of_states": {"bin_width_cm-1": 100, "percent_of_modes": [7, 21, 17, 15, 14, 5, 2, 7, 1, 0, 5, 0, 0, 0, 5]}, "mean_frequency_cm-1": 417, "mean_frequency_by_element_cm-1": {"Li": 481, "Nd": 143, "O": 362, "H": 1066}, "debye_temperature_of_the_mean_frequency_K": 800, "widest_gap_cm-1": 369, "branch_groups": [{"branches": 17, "range_cm-1": [0, 610], "kinetic_energy_percent": {"O": 51, "Nd": 35, "Li": 13}}, {"branches": 2, "range_cm-1": [672, 926], "kinetic_energy_percent": {"H": 45, "Li": 41, "O": 14}}, {"branches": 1, "range_cm-1": [1009, 1084], "kinetic_energy_percent": {"H": 96}}, {"branches": 1, "range_cm-1": [1453, 1468], "kinetic_energy_percent": {"H": 98}}], "zero_point_energy_meV_per_atom": 77.6, "vibrational_free_energy_meV_per_atom": {"50 K": 77, "100 K": 76, "200 K": 67, "298 K": 50, "600 K": -35, "1000 K": -200}, "vibrational_entropy_J_per_K_mol_atoms": {"50 K": 1.3, "100 K": 4.9, "200 K": 12.8, "298 K": 19.3, "600 K": 33.6, "1000 K": 45.5}, "isochoric_heat_capacity_J_per_K_mol_atoms": {"50 K": 3.0, "100 K": 8.0, "200 K": 14.7, "298 K": 18.1, "600 K": 22.3, "1000 K": 23.8}, "isochoric_specific_heat_at_298_K_J_per_g_K": 0.368, "mean_on_site_force_constant_N_per_m": {"Li": 113, "Nd": 213, "O": 140, "H": 73}, "rms_displacement_along_one_axis_at_298_K_Å": {"Li": 0.119, "Nd": 0.064, "O": 0.079, "H": 0.143}, "rms_displacement_along_one_axis_at_0_K_Å": {"Li": 0.082, "Nd": 0.031, "O": 0.058, "H": 0.134}, "rms_displacement_by_axis_at_298_K_Å": {"Li": {"a": 0.083, "b": 0.073, "c": 0.173}, "Nd": {"a": 0.062, "b": 0.071, "c": 0.057}, "O": {"a": 0.085, "b": 0.078, "c": 0.073}, "H": {"a": 0.115, "b": 0.138, "c": 0.17}}}, "ground_state": {"method": "r²SCAN", "program": "our DFT code", "energy_above_hull_meV_per_atom": 0, "magnetic_order_without_4f_moments": "none"}, "notes_on_the_results": {"notes": ["The zone's boundary is listed only where a wave doubles the cell. The softest mode there has 93% of its kinetic energy on Nd, and moves the atoms mostly along a."]}, "run_times": {"this_property": ["Our DFT code, r²SCAN single point, 13 runs (7 atoms, 288 k-points): 8 to 27 s each on 4 vCPUs (AMD EPYC), summing to 4.3 min.", "Our DFT code, r²SCAN single point, 64 runs: from 7 s (14 atoms, 144 k-points) to 75 s (56 atoms, 36 k-points) on 16 vCPUs, summing to 30 min.", "Our DFT code, r²SCAN DFPT permittivity and Born charges with their ground state (7 atoms, 144 k-points, 192-point k-mesh for the field's response in a reduced basis, 448-point k-mesh for the sum of the electric susceptibility): 1.8 min on 4 vCPUs (AMD EPYC).", "phonopy, phonon spectrum and thermal properties from given force constants (7 atoms): 4 s on 4 vCPUs (Intel Xeon).", "phonopy, phonon density of states from given force constants (7 atoms): 3 s on 4 vCPUs (Intel Xeon).", "phonopy, phonon dispersion from given force constants (7 atoms): 1 s on 4 vCPUs (Intel Xeon).", "Together these used 8.5 vCPU-hours."]}}